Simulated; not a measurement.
{"formula": "Zr3Mn6P5", "space_group": "Pmmn", "property": "plasma frequency and Fermi velocity", "method": {"name": "r²SCAN", "program": "The DFT code and BoltzTraP2 26.3.1", "known_error": "In our tests on 28 metals, its plasma frequencies missed the measured ones by 13% in the median and were mostly too high, most of all in the magnets Fe and FeSn, at 1.7 and 2.6 times the measured."}, "notes": ["BoltzTraP2 interpolated the bands from 1668 irreducible k-points. The sums over the Fermi surface are at 300 K, without spin–orbit coupling. The plasma frequency is Drude's, unscreened. All electrons are taken to have one mean free path λ, which isn't calculated. Correlations that make electrons heavier are left out.", "These are the figures of the magnetic order that is given, and can change much with that order.", "The remaining notes are on the crystal's structure and ground state.", "r²SCAN can give a metal moments that are too large, or that the real one lacks, and can choose the wrong order."], "structure": {"origin_choice": 2, "cell": {"a": 3.536, "b": 11.636, "c": 9.606}, "sites": [["Zr", "2a", 0.25, 0.25, 0.2266], ["Zr", "4e", 0.25, 0.5956, 0.2571], ["Mn", "2b", 0.25, 0.75, 0.0168], ["Mn", "2b", 0.25, 0.75, 0.5277], ["Mn", "4e", 0.25, 0.0812, 0.4921], ["Mn", "4e", 0.25, 0.56, 0.9085], ["P", "2a", 0.25, 0.25, 0.6333], ["P", "4e", 0.25, 0.1303, 0.9523], ["P", "4e", 0.25, 0.5787, 0.6677]], "relaxed_in": "r²SCAN", "starting_structure": "a calculated one from the Alexandria database"}, "values": {"plasma_frequency_eV": 2.13, "rms_fermi_velocity_1e5_m_per_s": 2.22, "resistivity_times_mean_free_path_1e-16_ohm_m2": 25.6, "lowest_plasma_frequency_eV": 1.68, "highest_plasma_frequency_eV": 2.33, "resistivity_times_mean_free_path_along_best_axis_1e-16_ohm_m2": 21.0, "resistivity_times_mean_free_path_along_worst_axis_1e-16_ohm_m2": 39.7, "spin_polarisation_of_current_percent": 13}, "ground_state": {"method": "r²SCAN", "program": "dft", "energy_above_hull_meV_per_atom": 97, "magnetic_order": "ferrimagnetic"}, "notes_on_the_results": {"notes": ["The plasma frequency is 2.33 eV along b, 2.32 along a and 1.68 along c, with a root mean square of 2.13.", "The resistivity times λ is 21.0 × 10⁻¹⁶ Ω m² along b, 22.4 along a and 39.7 along c, with a harmonic mean of 25.6.", "The mean plasma frequency is 1.60 eV for the majority spin and 1.41 eV for the minority spin, which add in squares. In these sums the two spins have 0.28 and 0.22 states per eV and atom, with root-mean-square velocities of 2.24 and 2.20 × 10⁵ m/s. With one relaxation time, the current's spin polarisation is 13%, in favour of the majority spin."]}, "run_times": {"this_property": ["r²SCAN single point with band energies, 20 runs (28 atoms, 240 k-points, spin-polarised): from 93 s (bands at 44 k-points) to 5.6 min (bands at 278 k-points) on 16 vCPUs (Intel Xeon), summing to 63 min.", "BoltzTraP2, band interpolation and Boltzmann transport, 5 runs (28 atoms): from 4 s (22 bands, 44 irreducible k-points) to 20 s (24 bands, 1,668 irreducible k-points) on 4 vCPUs (Intel Xeon), summing to 43 s.", "Together these used 17 vCPU-hours."]}}